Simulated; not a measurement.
{"formula": "RbCaNpBr6", "space_group": "P-31c", "property": "magnetic ground state among collinear orders", "method": {"name": "r²SCAN+rVV10", "program": "dft", "known_error": "On compounds of Ce, Yb and the actinides in our tests, it told rightly whether a magnet has a net moment or is an antiferromagnet in 29 of 41, and gave moments to 30 of 43 that have no magnetic order."}, "notes": ["The moments are spins alone, and a site's is that within a sphere whose radius is about 0.4 of its atom's shortest bond.", "The values with spin–orbit coupling rest on a further run, with no atom moved and the spins started along c. All the others leave it out. A small change in an actinide's spin doesn't show that the coupling matters little.", "A partly filled 5f shell has several states in r²SCAN, and a calculation can end in one that is up to 0.1 eV per atom above the lowest, with another gap and another ranking of the magnetic orders.", "The moments on neptunium are the spins alone, without the orbital moment, which opposes the spin and is usually as large or larger. The real moments on neptunium, and their order, may be quite different, or they may vanish.", "r²SCAN puts the filled 5f levels of neptunium too high and the empty ones too low, so the real gap may be much wider than r²SCAN's, as it was by 1.5 to 2 eV in our tests of three dioxides.", "With spin–orbit coupling a gap in r²SCAN+rVV10 is usually too narrow, so it needn't be nearer the real one than the gap without."], "caution": "Some of these results are doubtful; see the notes after them.", "structure": {"cell": {"a": 7.536, "c": 14.028}, "sites": [["Rb", "2b", 0, 0, 0], ["Ca", "2c", "1/3", "2/3", 0.25], ["Np", "2d", "2/3", "1/3", 0.25], ["Br", "12i", -0.0015, 0.3744, 0.6319]], "relaxed_in": "r²SCAN+rVV10", "starting_structure": "a calculated one from the Alexandria database"}, "values": {"magnetic_order": "ferromagnetic", "kind_of_order_is_decided_in_this_method": false, "net_moment_μB_per_formula_unit": 4.0, "magnetisation_T": 0.14, "site_moments_μB": {"Np": 3.76}, "with_spin_orbit": {"sizes_of_spin_moments_μB": {"Np": 3.64}, "net_spin_moment_μB_per_formula_unit": 3.88}, "without_it_on_the_same_k_points": {"sizes_of_spin_moments_μB": {"Np": 3.76}, "net_spin_moment_μB_per_formula_unit": 4.0}, "list_of_orders_from_another_structure_or_filling": [{"order": "spins opposed in all of the Np–Np pairs at 7.50 Å and none at 8.24 Å", "energy_meV_per_magnetic_atom": -68}, {"order": "spins opposed in all of the Np–Np pairs at 7.50 Å and all at 8.24 Å", "energy_meV_per_magnetic_atom": -68}, {"order": "spins opposed in none of the Np–Np pairs at 7.50 Å and half at 8.24 Å", "energy_meV_per_magnetic_atom": -68}, {"order": "spins opposed in none of the Np–Np pairs at 7.50 Å and all at 8.24 Å", "energy_meV_per_magnetic_atom": -67}, {"order": "parallel spins", "energy_meV_per_magnetic_atom": 0}]}, "ground_state": {"method": "r²SCAN+rVV10", "program": "dft", "energy_above_hull_meV_per_atom": 49}, "notes_on_the_results": {"notes": ["By their coarse meshes of k-points, the list's energies can be several meV off.", "The runs in the list of orders had another structure, spin state or filling of the orbitals than the ground state, so their energies don't measure the coupling of its spins.", "The magnetic order is undecided, since the lowest states are too close to rank with confidence. One of them has opposed spins and no net moment, and the values are for another.", "This is the lowest state found from 13 collinear starts. The list's distances and energies, per Np, are from rougher runs with fewer k-points, on one structure close to the final one. With the two compared states relaxed and with the full k-points, the best other state (spins opposed in half of the pairs at 7.50 Å and none at 8.24 Å) lies 0.1 meV per Np higher.", "Parallel spins gain 605 meV per Np on leaving the crystal's symmetry, under which the electrons share a degenerate level's orbitals equally. That comes from filling some of those orbitals rather than others, together with the distortion, and mostly from the filling if the atoms hardly move.", "Spin–orbit coupling, which the search of orders leaves out, splits an f shell's levels by itself, so the real crystal may gain nothing by distorting.", "A distortion to a lower symmetry strains the crystal by up to 0.9% and shifts atoms by up to 0.04 Å, which is averaged out in the structure that is given."]}}